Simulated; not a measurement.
{"formula": "Sr2TaO3N", "space_group": "Immm", "property": "large polarons", "method": {"name": "r²SCAN, by Fröhlich's model and Feynman's solution of it, from the band masses, the Born charges and the vibrations at Γ", "program": "dft", "known_error": "In our tests on six simple semiconductors and halides, the electrons' coupling lay within 20% of the value that follows from measurements in five (listed by Devreese, arXiv:cond-mat/0004497) and was half of it in CuCl (whose measured phonon we took from memory), and holes, edges of d or f bands and compounds of Pb, Bi or Po weren't tested."}, "notes": ["The values leave out spin–orbit coupling."], "caution": "Some of these results are doubtful; see the notes after them.", "values": {"electron_frohlich_coupling": null, "electron_polaron_binding_meV": null, "electron_polaron_mass_m_e": null, "hole_frohlich_coupling": null, "hole_polaron_binding_meV": null, "hole_polaron_mass_m_e": null, "mean_longitudinal_polar_phonon_meV": null}, "structure": {"cell": {"a": 4.004, "b": 4.054, "c": 12.662}, "sites": [["Sr", "4i", 0, 0, 0.3547], ["Ta", "2a", 0, 0, 0], ["O", "2b", 0, 0.5, 0.5], ["O", "4i", 0, 0, 0.1605], ["N", "2d", 0.5, 0, 0.5]], "relaxed_in": "r²SCAN", "starting_structure": "a calculated one from the Materials Project"}, "ground_state": {"method": "r²SCAN", "program": "dft", "energy_above_hull_meV_per_atom": 46, "magnetic_order": "none"}, "notes_on_the_results": {"notes": ["A vibration at Γ is imaginary, at 168i cm⁻¹, so the crystal would distort. That vibration's kinetic energy is 55% O, 27% Ta and 18% N. The model can't be solved with that vibration. ε∞, which doesn't depend on the vibrations, is 5.30.", "The remaining notes are on the crystal's structure and ground state.", "The crystal lies 46 meV per atom above another structure of this formula, one from OQMD in space group Cmcm.", "At its size, the gap in r²SCAN is typically 20 to 40% too narrow, by our tests, and can be under half the real one."]}, "run_times": {"this_property": ["r²SCAN DFPT Γ-point phonons, permittivity and Born charges with their ground state (7 atoms, 240 k-points, further k-points of its own for the field's response): 2.9 min on 4 vCPUs (Intel Xeon 6975P-C).", "r²SCAN single point with band energies (7 atoms, 120 k-points, bands at 56 k-points): 5 s on 4 vCPUs (AMD EPYC 9R45).", "Together these used 12 vCPU-minutes."]}}